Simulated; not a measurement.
{"material": "amorphous SiO₂/largely crystalline HfO₂ with an oxide layer of Tb", "family": "dipole layers between amorphous silica and largely crystalline hafnia", "design": {"dopant": "Tb", "codopant": null, "share": 50}, "added_cations_1e14_per_cm2": {"Tb": 7.26}, "method": "Learned potentials made this structure. NEP89 quenched the two films, and PET-MAD relaxed them, and then, with every mass set to 25 u, melted the middle of the stack at 5000 K, held it at 3200 K for 4.5 ps, cooled it to 1400 K in 9 ps and then to 100 K, and relaxed it. r²SCAN in our DFT code at 500 eV (PAW, Γ point, dipole correction) then relaxed it for up to 12 steps, towards 0.12 eV/Å. Atoms tagged 0 stayed where the potentials put them, and those tagged 2 moved as one body. The undoped stacks' and crystalline oxides' values were calculated beforehand in our DFT code, with the same PAW files. A threshold shift is the vacuum step of a blank, which is the same stack with a layer of HfO₂, less this stack's. The learned potential is poor for open 4f shells, so it melted Y in place of Tb, and only the DFT relaxation tells the two apart. There Tb is trivalent, with its 4f electrons held in the core, so their levels are left out of the gap.", "check_against_measurements": "This method missed its check: for six elements, differences between mean shifts were 0.32 V off, where 0.25 was allowed and predicting no change gives 0.44. That supports a large change's direction, and not its size. The other quantities are unchecked. No measured shift was compared for Tb.", "limits": "There is no silicon channel, gate metal or fixed charge, and the layer was put at the interface by hand. The potentials have no explicit long-range electrostatics. PET-MAD's energies favour large dipoles more than r²SCAN's do, so it probably exaggerates differences between layers. The slab's free faces can set its gap. The melt's height is fixed by an assumed volume for each oxide, which the added thickness mostly repeats.", "note": "This is one small glass. Its step scatters from glass to glass by 0.6 to 1.2 V, depending on the layer, so only the mean of many is a prediction. A state's shares are as our DFT code divides it among the atoms, and another division would give other shares.", "caution": "Some of these results are doubtful; see the notes after them.", "zero_of_the_shifts": "The blank only adds HfO₂ to HfO₂, which should shift nothing, yet its vacuum step lies 0.26 ± 0.05 V from that of the stack with no layer, for an unknown cause. So the zero of these shifts is unsure by about that much, and those from the blank were mostly more negative than the measured ones.", "threshold_shift_of_all_cells_V": {"mean": -0.387, "standard_error": 0.08, "cells": 128, "mean_from_the_stack_with_no_layer": -0.123}, "r2SCAN": {"vacuum_step_hafnia_less_silica_eV": -1.143, "slab_gap_eV": 4.315, "highest_filled_state_shares": {"O": 0.95, "Si": 0.0, "Hf": 0.04, "Tb": 0.01}, "lowest_empty_state_shares": {"O": 0.4, "Si": 0.0, "Hf": 0.6, "Tb": 0.0}, "threshold_shift_V": -0.763, "largest_force_left_eV_per_angstrom": 0.275, "dopants": {"Tb": {"effective_coordination_number": 5.08, "oxygen_bond_angstrom": 2.283, "share_of_its_oxygens_on_Si": 0.55, "share_of_its_oxygens_on_Hf": 0.52}}, "Si_O_Si_bridges": 41, "oxygens_on_one_Si": 14, "O_O_bonds": 0}, "structure_from_the_learned_potentials": {"cell_angstrom": [10.5, 10.5, 29.0], "elements": "O O O O O Si O Si O O O O Si O Si O Si O Si O O O O Si O Si Si Si O Si O O O Si O Si Si O Si Si O O Si O O Si O Si O O O O O O O Si Si O O O O Si O O O O O O Si O O Si O Hf O O O O Hf Hf O O Hf O O Hf O O Hf O Hf O O O O O Hf O Hf O O O O O O O Hf O O O Hf Hf Hf O O Hf O Hf Hf O O O Hf Hf Hf O O O O O O Hf Hf Hf O O Hf O O O O O O Hf O Tb Tb O O O O Tb Tb Tb O Tb Tb O O O O O O Tb", "tags": "00010111010101100110000000010110111000000010110111001100010111111011110112222121121122112121222212112222122121122112121222111122211211121111121211111111111111111111", "positions_angstrom": [[1.98, 3.914, 7.897], [7.871, 2.614, 8.015], [5.545, 5.747, 6.519], [4.9, 8.103, 10.195], [4.013, 0.08, 5.939], [5.646, 0.422, 13.012], [4.543, 3.5, 10.989], [10.022, 6.118, 11.096], [9.98, 6.447, 5.137], [0.443, 2.484, 12.27], [4.756, 4.007, 8.287], [6.454, 8.501, 14.87], [0.583, 4.335, 8.627], [7.128, 9.467, 9.912], [3.963, 8.902, 11.214], [0.914, 9.46, 8.877], [7.845, 2.907, 6.4], [0.829, 2.085, 17.966], [1.997, 0.064, 9.434], [8.814, 4.104, 5.879], [8.344, 1.584, 5.565], [6.611, 7.559, 8.196], [1.002, 4.284, 5.484], [5.262, 9.753, 6.555], [1.362, 9.98, 6.363], [8.335, 0.04, 6.087], [10.143, 5.045, 5.978], [0.108, 1.3, 11.286], [5.351, 8.254, 5.932], [7.374, 4.852, 10.907], [4.701, 0.738, 14.265], [2.798, 0.661, 8.191], [10.038, 5.485, 12.588], [7.807, 9.358, 14.454], [5.925, 1.781, 12.195], [9.176, 7.733, 5.776], [5.084, 4.227, 6.717], [10.095, 8.07, 7.072], [2.203, 3.553, 6.309], [0.196, 9.522, 7.428], [6.27, 3.27, 6.149], [4.989, 9.603, 8.142], [5.418, 3.315, 12.371], [9.394, 0.018, 7.342], [9.17, 1.252, 10.358], [4.701, 4.626, 9.8], [2.123, 1.965, 6.004], [3.471, 6.224, 11.87], [10.489, 10.362, 12.035], [6.173, 5.276, 9.942], [6.756, 10.362, 6.426], [8.835, 9.25, 5.158], [2.354, 5.386, 12.621], [7.19, 10.355, 13.218], [10.26, 2.956, 8.8], [2.582, 0.539, 6.591], [6.294, 7.138, 6.649], [2.99, 9.946, 10.515], [7.734, 7.048, 5.968], [2.915, 7.832, 11.897], [8.181, 3.577, 10.374], [10.025, 5.62, 14.199], [8.391, 6.105, 10.816], [3.596, 5.723, 10.275], [1.291, 1.278, 10.182], [10.331, 5.324, 7.58], [4.869, 6.312, 12.655], [0.42, 5.2, 10.044], [8.81, 2.532, 9.347], [6.73, 4.329, 12.338], [3.7, 4.014, 5.901], [5.967, 8.72, 9.131], [7.132, 2.411, 18.007], [2.011, 7.111, 22.335], [5.509, 0.428, 23.863], [0.261, 0.742, 22.036], [5.508, 3.235, 23.8], [1.95, 7.179, 20.19], [9.012, 1.861, 22.33], [5.817, 0.809, 18.515], [9.439, 2.826, 16.351], [2.009, 0.428, 23.858], [3.787, 3.289, 19.712], [5.444, 0.736, 16.608], [5.513, 8.488, 23.809], [5.512, 7.112, 22.339], [8.483, 10.198, 15.634], [0.212, 4.606, 18.281], [3.762, 9.777, 23.434], [3.295, 9.614, 17.709], [0.263, 9.779, 23.432], [5.419, 4.537, 19.898], [3.761, 0.743, 22.042], [9.012, 5.676, 23.86], [5.506, 5.675, 23.862], [7.265, 8.52, 21.857], [2.091, 0.533, 18.553], [0.261, 5.995, 22.04], [0.43, 3.194, 19.711], [5.48, 7.231, 20.204], [2.01, 5.675, 23.856], [3.761, 5.995, 22.04], [2.007, 3.236, 23.795], [7.26, 5.996, 22.047], [7.559, 5.057, 18.661], [3.754, 3.265, 21.845], [0.258, 4.524, 23.425], [5.324, 9.724, 19.67], [0.261, 8.516, 21.854], [9.025, 7.784, 20.012], [2.06, 5.765, 18.555], [3.757, 4.525, 23.426], [5.51, 1.861, 22.333], [2.372, 2.678, 15.508], [1.029, 7.54, 17.84], [7.262, 9.778, 23.438], [5.589, 2.054, 20.194], [2.01, 1.86, 22.327], [7.108, 8.454, 19.528], [2.014, 8.486, 23.804], [9.01, 3.237, 23.799], [0.256, 3.266, 21.842], [0.834, 3.587, 16.473], [5.473, 5.843, 18.313], [0.385, 8.498, 19.576], [0.162, 10.119, 18.394], [7.259, 3.269, 21.847], [7.261, 0.746, 22.049], [9.013, 8.488, 23.812], [5.851, 4.843, 16.349], [2.102, 9.707, 20.039], [7.259, 4.526, 23.431], [7.196, 3.453, 19.761], [3.739, 8.489, 19.635], [7.594, 10.244, 18.658], [9.016, 0.429, 23.86], [1.96, 7.398, 15.985], [2.023, 1.912, 20.201], [2.06, 4.433, 20.077], [3.687, 4.462, 18.062], [9.048, 2.483, 20.091], [3.77, 8.519, 21.853], [2.076, 9.091, 14.872], [9.012, 7.114, 22.34], [8.588, 5.637, 14.94], [0.795, 8.592, 13.134], [4.486, 2.662, 15.906], [3.941, 7.286, 15.514], [0.371, 4.286, 14.61], [4.532, 3.507, 13.719], [10.343, 7.698, 11.209], [5.705, 6.408, 14.606], [8.016, 4.391, 16.671], [4.378, 9.513, 15.658], [1.852, 5.419, 16.492], [9.046, 0.839, 17.344], [2.009, 3.46, 13.346], [4.888, 9.7, 12.249], [3.808, 1.796, 18.28], [0.485, 6.917, 14.606], [3.73, 6.984, 18.269], [8.902, 8.569, 13.515], [6.583, 7.49, 17.896], [8.607, 9.334, 11.402]]}, "structure_after_r2SCAN": {"cell_angstrom": [10.5, 10.5, 29.0], "elements": "O O O O O Si O Si O O O O Si O Si O Si O Si O O O O Si O Si Si Si O Si O O O Si O Si Si O Si Si O O Si O O Si O Si O O O O O O O Si Si O O O O Si O O O O O O Si O O Si O Hf O O O O Hf Hf O O Hf O O Hf O O Hf O Hf O O O O O Hf O Hf O O O O O O O Hf O O O Hf Hf Hf O O Hf O Hf Hf O O O Hf Hf Hf O O O O O O Hf Hf Hf O O Hf O O O O O O Hf O Tb Tb O O O O Tb Tb Tb O Tb Tb O O O O O O Tb", "tags": "00010111010101100110000000010110111000000010110111001100010111111011110112222121121122112121222212112222122121122112121222111122211211121111121211111111111111111111", "positions_angstrom": [[1.98, 3.914, 7.897], [7.871, 2.614, 8.015], [5.545, 5.747, 6.519], [4.884, 8.0, 10.116], [4.013, 0.08, 5.939], [5.805, 0.21, 12.893], [4.638, 3.316, 10.913], [10.074, 6.008, 11.082], [9.98, 6.447, 5.137], [0.389, 2.396, 12.262], [4.756, 4.007, 8.287], [6.587, 7.994, 14.575], [0.583, 4.335, 8.627], [7.084, 9.463, 9.933], [3.97, 8.776, 11.165], [0.914, 9.46, 8.877], [7.845, 2.907, 6.4], [1.041, 1.249, 17.651], [2.03, 0.032, 9.442], [8.814, 4.104, 5.879], [8.344, 1.584, 5.565], [6.611, 7.559, 8.196], [1.002, 4.284, 5.484], [5.262, 9.753, 6.555], [1.362, 9.98, 6.363], [8.335, 0.04, 6.087], [10.143, 5.045, 5.978], [0.133, 1.178, 11.298], [5.351, 8.254, 5.932], [7.404, 4.719, 10.925], [4.902, 0.553, 14.158], [2.798, 0.661, 8.191], [10.222, 5.44, 12.589], [7.898, 8.914, 14.253], [6.078, 1.569, 12.065], [9.176, 7.733, 5.776], [5.084, 4.227, 6.717], [10.095, 8.07, 7.072], [2.203, 3.553, 6.309], [0.196, 9.522, 7.428], [6.27, 3.27, 6.149], [4.989, 9.603, 8.142], [5.49, 3.072, 12.289], [9.394, 0.018, 7.342], [9.239, 1.136, 10.294], [4.741, 4.533, 9.813], [2.123, 1.965, 6.004], [3.542, 6.109, 11.887], [10.568, 10.215, 12.013], [6.212, 5.186, 9.972], [6.756, 10.362, 6.426], [8.835, 9.25, 5.158], [2.437, 5.338, 12.727], [7.302, 10.057, 13.117], [10.26, 2.956, 8.8], [2.582, 0.539, 6.591], [6.294, 7.138, 6.649], [3.028, 9.862, 10.484], [7.734, 7.048, 5.968], [2.952, 7.692, 11.841], [8.188, 3.43, 10.407], [10.063, 5.383, 14.208], [8.437, 5.957, 10.886], [3.593, 5.561, 10.309], [1.357, 1.238, 10.23], [10.331, 5.324, 7.58], [4.994, 6.183, 12.535], [0.485, 5.11, 10.059], [8.838, 2.447, 9.333], [6.759, 4.163, 12.355], [3.7, 4.014, 5.901], [5.954, 8.709, 9.126], [7.316, 1.472, 17.769], [2.231, 6.105, 22.066], [5.728, -0.578, 23.594], [0.48, -0.264, 21.768], [5.727, 2.23, 23.532], [2.172, 6.243, 19.965], [9.231, 0.855, 22.061], [6.039, -0.138, 18.224], [9.579, 2.122, 16.139], [2.228, -0.577, 23.589], [3.973, 2.315, 19.44], [5.579, -0.166, 16.377], [5.732, 7.483, 23.54], [5.731, 6.106, 22.07], [8.65, 9.612, 15.467], [0.418, 3.774, 18.075], [3.981, 8.771, 23.165], [3.194, 8.6, 17.208], [0.482, 8.773, 23.164], [5.6, 3.557, 19.619], [3.98, -0.263, 21.774], [9.231, 4.67, 23.591], [5.726, 4.669, 23.594], [7.484, 7.514, 21.589], [2.246, -0.401, 18.233], [0.48, 4.989, 21.772], [0.657, 2.275, 19.448], [5.715, 6.264, 19.93], [2.229, 4.669, 23.587], [3.98, 4.99, 21.771], [2.227, 2.23, 23.526], [7.48, 4.99, 21.778], [7.769, 4.129, 18.476], [3.974, 2.259, 21.576], [0.478, 3.519, 23.156], [5.472, 8.73, 19.264], [0.48, 7.51, 21.586], [9.225, 6.827, 19.766], [2.256, 4.891, 18.302], [3.976, 3.519, 23.158], [5.729, 0.855, 22.065], [2.455, 2.155, 15.171], [1.17, 6.665, 17.727], [7.482, 8.772, 23.17], [5.775, 1.072, 19.933], [2.229, 0.854, 22.058], [7.34, 7.499, 19.228], [2.233, 7.481, 23.535], [9.229, 2.231, 23.53], [0.475, 2.26, 21.573], [0.941, 2.902, 16.234], [5.683, 4.921, 18.092], [0.566, 7.621, 19.371], [0.314, 9.283, 18.253], [7.478, 2.264, 21.579], [7.48, -0.26, 21.78], [9.232, 7.482, 23.543], [6.064, 4.027, 16.145], [2.361, 8.796, 19.744], [7.478, 3.52, 23.163], [7.394, 2.49, 19.496], [3.927, 7.518, 19.435], [7.804, 9.304, 18.427], [9.235, -0.576, 23.591], [2.263, 6.881, 15.936], [2.198, 0.959, 19.932], [2.294, 3.493, 19.802], [3.873, 3.494, 17.752], [9.274, 1.513, 19.768], [3.989, 7.513, 21.584], [2.29, 8.539, 14.675], [9.231, 6.109, 22.071], [8.543, 5.328, 14.78], [0.821, 8.229, 13.111], [4.588, 2.115, 15.783], [4.178, 6.661, 15.323], [0.282, 3.963, 14.597], [4.588, 3.257, 13.609], [10.426, 7.571, 11.037], [5.98, 5.82, 14.417], [8.264, 3.804, 16.404], [4.488, 8.914, 15.154], [2.081, 4.774, 16.258], [9.248, 0.141, 17.239], [2.082, 3.313, 13.241], [4.908, 9.501, 12.247], [3.964, 0.832, 18.014], [0.494, 6.621, 14.74], [3.948, 6.079, 18.017], [8.971, 8.195, 13.253], [6.889, 6.492, 17.609], [8.754, 9.164, 11.233]]}, "notes_on_the_results": {"known_limit": "Where our DFT code holds a lanthanide's 4f shell in the core, it uses pslibrary's PAW files with an added f projector. That projector was set by agreement with VASP, so a repeat in VASP isn't wholly independent. "}, "run_times": ["melt and quench of 2 cells with the learned potential PET-MAD, 64 runs (164 atoms): 2,140 to 5,360 s each on 4 vCPUs (AMD EPYC, Intel Xeon).", "r²SCAN relaxation in our DFT code, 128 runs (164 atoms): 125 to 1,209 s each on 16 vCPUs (AMD EPYC, Intel Xeon).", "HSE06 single point in our DFT code, 4 runs (164 atoms): 485 to 1,834 s each on 16 vCPUs (AMD EPYC, Intel Xeon)."]}